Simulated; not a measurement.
{"formula": "Ca8AuBi5", "space_group": "I-4", "property": "refractive index and optical absorption", "method": {"name": "r²SCAN+rVV10 by independent particles, moved to HSE06's gap, without excitons, local fields, phonons or spin–orbit coupling", "program": "dft", "known_error": "In our test on PbTe, whose gap spin–orbit coupling nearly closes, this method falsely made it a solar cell of 28% efficiency."}, "notes": ["If p, d or f levels of Au and Bi form a band edge, spin–orbit coupling mixes them, which can brighten a weak or forbidden transition, though not one that parity forbids.", "The onsets share the error of HSE06's gap. In our tests on 56 compounds of Tl, Pb or Bi, HSE06 without spin–orbit coupling missed the measured gap by 0.5 eV on average, and was usually too wide.", "Coordinates of k are in the reciprocal axes of the conventional cell.", "The remaining notes are on the crystal's structure and ground state.", "The ground state's two gaps alone don't show whether spin–orbit coupling has inverted the bands.", "Without spin–orbit coupling, the gap in r²SCAN+rVV10 of a compound of Pb, Bi or Po can be far wider than the real one, as it is in PbTe and Bi₂Te₃.", "With spin–orbit coupling a gap in r²SCAN+rVV10 is usually too narrow, unless the bands are inverted, so it needn't be nearer the real one than the gap without."], "caution": "Some of these results are doubtful; see the notes after them.", "structure": {"cell": {"a": 9.529, "c": 9.548}, "sites": [["Ca", "8g", 0.0712, 0.3265, 0.9535], ["Ca", "8g", 0.0772, 0.1805, 0.3128], ["Au", "2a", 0, 0, 0], ["Bi", "2c", 0, 0.5, 0.25], ["Bi", "8g", 0.1309, 0.2507, 0.633]], "relaxed_in": "r²SCAN+rVV10", "starting_structure": "a calculated one from the Alexandria database"}, "values": {"refractive_index_at_long_wavelengths": 3.63, "electronic_permittivity": 13.2, "refractive_index_at_589_nm": 4.16, "refractive_index_at_589_nm_by_polarisation": {"across c": 4.19, "along c": 4.11}, "birefringence_at_long_wavelengths": 0.124, "birefringence_at_589_nm": 0.079, "abbe_number": null, "onset_of_direct_absorption_at_1_per_μm_eV": 1.16, "onset_above_band_gap_eV": 0.31, "onset_of_direct_absorption_at_10_per_μm_eV": 1.29, "direct_absorption_at_589_nm_per_μm": 28, "efficiency_of_an_ideal_solar_cell_0.5_μm_thick_by_direct_absorption_percent": 21.7}, "ground_state": {"method": "r²SCAN+rVV10", "program": "dft", "energy_above_hull_meV_per_atom": 32, "magnetic_order": "none"}, "notes_on_the_results": {"notes": ["Spin–orbit coupling takes much of HSE06's gap, so this spectrum, which lacks it, may be far from the real one.", "Every transition is moved up by 0.20 eV, which makes the least direct gap 1.16 eV, as in HSE06. The band gap in HSE06 is 0.85 eV, and without phonons nothing is absorbed between the two.", "The transition across r²SCAN+rVV10's least direct gap, at a point near k = (0.02, 0.54, 0.27), is weak: its Kane energy 2|p|²/m is 0.12 eV, as a mean over polarisations (0.05 across c and 0.26 along c). The first transition at that point whose mean Kane energy is 1 eV or more lies 1.43 eV higher.", "Up to 8 eV, the mean ε₂, smoothed by 0.1 eV, has peaks of 13 at 1.8 eV and 17 at 2.7 eV.", "Light of 589 nm lies above the direct gap, so the index there is the real part of a complex one, which we haven't tested and which can change fast with the wavelength. The mean index doesn't rise from 656 nm to 486, where it is 3.95 and 3.70, so it has no Abbe number.", "Sunlight (AM1.5G) offers 52.3 mA/cm² above the band gap of 0.85 eV, of which a film 500 nm thick on a mirror, with no reflection at its front, absorbs 41.8 by direct transitions. With only the radiative loss of a perfect absorber with that gap, a film's efficiency would be 21.7%.", "Spin–orbit coupling, which is left out, narrows the least direct gap by 0.54 eV, and may move the onsets by as much. A solar cell's efficiency could be far from this one.", "Spin–orbit coupling may invert these bands, which would make this spectrum's edge false."]}, "run_times": {"this_property": ["HSE06 single point with band energies (14 atoms, 32 k-points, bands at 3 k-points): 31 s on 16 vCPUs (AMD EPYC).", "r²SCAN+rVV10 single point with independent-particle optics (14 atoms, 72 k-points, 36-point k-mesh for the optics, 203 bands, k·p interpolation between the k-points): 2.4 min on 4 vCPUs (Intel Xeon).", "r²SCAN+rVV10 single point with independent-particle optics (14 atoms, 72 k-points, 1 k-point for the optics, 63 empty bands): 94 s on 4 vCPUs (Intel Xeon).", "Together these used 24 vCPU-minutes."]}}